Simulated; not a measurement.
{"formula": "RbLa2CoO5", "space_group": "P4/mbm", "property": "magnetic ground state among collinear orders", "method": {"name": "r²SCAN+U (U = 2.3 eV on Co)", "program": "dft", "known_error": "On oxides and halides with a U in our tests, it told rightly whether a magnet has a net moment or is an antiferromagnet in 158 of 184, missed measured ordered moments by 0.3 μB on average, and gave an order to 10 of 11 that really have none. Its competing phases and elements may have used any of our builds. Put on one zero, their energies agreed within 0.13 meV per atom in nine of ten, but about one magnetic run in fifty ended in another state."}, "notes": ["The moments are spins alone, and a site's is that within a sphere whose radius is about 0.4 of its atom's shortest bond.", "In our tests on oxides, the gap in r²SCAN with a U missed measured ones by 0.5 eV on average, and was about as often too wide as too narrow."], "caution": "Some of these results are doubtful; see the notes after them.", "values": {"magnetic_order": "ferromagnetic", "kind_of_order_is_decided_in_this_method": false, "net_moment_μB_per_formula_unit": 2.0, "magnetisation_T": 0.17, "site_moments_μB": {"Co": 1.73}, "list_of_orders": [{"order": "spins opposed in none of the Co–Co pairs at 4.89 Å, all at 5.74 Å and none at 6.92 Å", "energy_meV_per_magnetic_atom": -0.1}, {"order": "parallel spins", "energy_meV_per_magnetic_atom": 0}, {"order": "spins opposed in half of the Co–Co pairs at 4.89 Å, none at 5.74 Å and all at 6.92 Å", "energy_meV_per_magnetic_atom": 0.2}, {"order": "spins opposed in half of the Co–Co pairs at 4.89 Å, all at 5.74 Å and half at 6.92 Å", "energy_meV_per_magnetic_atom": 0.2}, {"order": "spins opposed in all of the Co–Co pairs at 4.89 Å, all at 5.74 Å and none at 6.92 Å", "energy_meV_per_magnetic_atom": 0.4}]}, "structure": {"cell": {"a": 6.921, "c": 5.741}, "sites": [["Rb", "2a", 0, 0, 0], ["La", "4h", 0.1809, 0.6809, 0.5], ["Co", "2d", 0, 0.5, 0], ["O", "2b", 0, 0, 0.5], ["O", "8k", 0.3728, 0.8728, 0.2358]], "relaxed_in": "r²SCAN+U (U = 2.3 eV on Co)", "starting_structure": "a calculated one from the Alexandria database"}, "ground_state": {"method": "r²SCAN+U", "program": "dft", "energy_above_hull_meV_per_atom": 21}, "notes_on_the_results": {"notes": ["By their coarse meshes of k-points, the list's energies can be several meV off.", "The lowest orders that were compared lie within 1 meV per magnetic atom of each other, so in this method the crystal would order only below about 10 K, if at all, unless other pairs of spins couple more strongly.", "The magnetic order is undecided, since the lowest states are too close to rank with confidence. One of them has opposed spins and no net moment, and the values are for another.", "No state is clearly lower than this one, of those found from 14 collinear starts. The list's distances and energies, per Co, are from rougher runs with fewer k-points, on the structure relaxed from parallel spins. With the full k-points, and relaxed only where that promised a gain, the best other state lies 0.1 meV per Co lower. That is so slight that parallel spins are shown by convention. The list leaves out further states, from +0.2 up.", "The electrons with a U may settle in several states, and this is the lowest that a search found in this cell. The orbitals with a U have less symmetry than the starting structure, and the atoms were free to follow. A run that starts from free atoms' orbitals, with high parallel spins, ends instead in another insulating state with moments of 2.8 μB. That lies 97 meV per atom above the lowest state that a search of the orbitals finds, with both on a starting guess that a learned potential had relaxed and DFT hadn't."]}}